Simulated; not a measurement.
{"material": "amorphous SiO₂/largely crystalline HfO₂ with an oxide layer of 75% P and 25% Y", "family": "dipole layers between amorphous silica and largely crystalline hafnia", "design": {"dopant": "P", "codopant": "Y", "share": 25}, "added_cations_1e14_per_cm2": {"P": 5.44, "Y": 1.81}, "method": "Learned potentials made this structure. NEP89 quenched the two films, and PET-MAD relaxed them, and then, with every mass set to 25 u, melted the middle of the stack at 5000 K, held it at 3200 K for 4.5 ps, cooled it to 1400 K in 9 ps and then to 100 K, and relaxed it. r²SCAN at 500 eV (PAW, Γ point, dipole correction) then relaxed it for up to 12 steps, towards 0.12 eV/Å. Atoms tagged 0 stayed where the potentials put them, and those tagged 2 moved as one body. The undoped stacks' and crystalline oxides' values were calculated beforehand in the DFT code, with the same PAW files. A threshold shift is the vacuum step of a blank, which is the same stack with a layer of HfO₂, less this stack's. Each film's order is measured by the strongest Bragg peak of its outermost 12 cations, which is 1 in a perfect crystal. With only that many atoms, even a glass has a sizeable peak by chance. They are mostly atoms that are held during the melt, so either film can be less ordered nearer the layer. A cell counts only if a chain of bonds to oxygen joins the silica to the hafnia. By our own rule, a bond is within 1.25 times the sum of two covalent radii, or 3.1 Å for Ag, Cd, Hg, Tl, Pb, Bi and Po. This test wasn't applied to the blank's cells, or to those of the check against measurements. In trials with P alone, no chain of bonds joined the silica to the hafnia in 3 of 16 cells. The shift of such a cell is that of two separate faces with the oxide between them, and not of a bonded gate stack.", "check_against_measurements": "This method missed its check: for six elements, differences between mean shifts were 0.32 V off, where 0.25 was allowed and predicting no change gives 0.44. That supports a large change's direction, and not its size. The other quantities are unchecked. No measured shift was compared for P. Measured with Y alone, in other stacks: −0.14 V for 0.1 nm of its oxide, and −0.22 V for 0.7 nm (Zheng et al., IEEE Transactions on Electron Devices, 2022).", "limits": "There is no silicon channel, gate metal or fixed charge, and the layer was put at the interface by hand. The potentials have no explicit long-range electrostatics. PET-MAD's energies favour large dipoles more than r²SCAN's do, so it probably exaggerates differences between layers. The slab's free faces can set its gap. The melt's height is fixed by an assumed volume for each oxide, which the added thickness mostly repeats.", "zero_of_the_shifts": "The blank only adds HfO₂ to HfO₂, which should shift nothing, yet its vacuum step lies 0.26 ± 0.05 V from that of the stack with no layer, for an unknown cause. So the zero of these shifts is unsure by about that much, and those from the blank were mostly more negative than the measured ones.", "threshold_shift_of_all_cells_V": {"mean": -0.42, "standard_error": 0.111, "cells": 114, "mean_from_the_stack_with_no_layer": -0.139}, "r2SCAN": {"vacuum_step_hafnia_less_silica_eV": -0.627, "slab_gap_eV": 4.109, "highest_filled_state_shares": {"Si": 0.0, "O": 0.96, "Hf": 0.04, "P": 0.0, "Y": 0.0}, "lowest_empty_state_shares": {"Si": 0.0, "O": 0.39, "Hf": 0.58, "P": 0.01, "Y": 0.02}, "threshold_shift_V": -1.394, "largest_force_left_eV_per_angstrom": 0.094, "dopants": {"P": {"effective_coordination_number": 3.92, "oxygen_bond_angstrom": 1.539, "share_of_its_oxygens_on_Si": 0.13, "share_of_its_oxygens_on_Hf": 0.61}, "Y": {"effective_coordination_number": 4.78, "oxygen_bond_angstrom": 2.224, "share_of_its_oxygens_on_Si": 0.1, "share_of_its_oxygens_on_Hf": 0.5}}, "strongest_Bragg_peak_of_the_outermost": {"Hf": 1.0, "Si": 0.55}, "fewest_bonds_to_cut_to_part_the_films": 4, "Si_O_Si_bridges": 46, "oxygens_on_one_Si": 4, "O_O_bonds": 0}, "structure_from_the_learned_potentials": {"cell_angstrom": [10.5, 10.5, 30.0], "elements": "Si O O Si O O Si O O O O O O O O O O O Si Si O Si O O O O Si Si O O Si O O Si Si O Si O Si Si O O O O Si Si O O O O O O O Si Si O O O Si Si Si O O Si O O O Si O O O Si O Hf Hf O Hf O O O Hf O O Hf O O O O O O Hf Hf Hf O O O O Hf O Hf Hf O O Hf Hf O O Hf O Hf Hf O Hf O Hf O Hf O O O O O Hf O O Hf O O O Hf O O O O O O O O O O O Hf O Hf O O P O P O O O O O Y O O P O P O O Y O O P O O O P", "tags": "11011001011100100110111101100100010001010000011110010010001101101000101011122212211221222112121122221112122112222112111122112212112121122122111211111111111111111111111111", "positions_angstrom": [[3.877, 9.8, 11.605], [3.504, 6.788, 9.716], [6.627, 9.704, 5.433], [9.615, 2.273, 12.093], [7.611, 6.545, 12.077], [6.718, 4.893, 7.627], [4.509, 2.993, 8.34], [5.901, 2.885, 9.157], [7.6, 8.615, 7.724], [2.882, 2.752, 13.3], [5.088, 6.021, 11.594], [7.548, 9.719, 10.18], [5.556, 5.339, 5.289], [1.045, 4.351, 5.95], [4.251, 9.951, 10.007], [8.348, 3.036, 8.29], [1.243, 9.675, 5.564], [7.224, 4.817, 10.21], [0.884, 6.274, 11.194], [0.204, 8.68, 6.34], [3.483, 8.262, 11.836], [8.808, 10.075, 11.165], [2.808, 0.463, 11.938], [10.222, 6.543, 12.311], [4.457, 6.346, 7.409], [8.62, 0.993, 11.869], [3.648, 6.744, 11.315], [7.862, 9.688, 6.509], [9.864, 2.401, 6.253], [0.66, 5.005, 10.216], [4.021, 10.445, 8.449], [7.293, 3.114, 5.842], [2.915, 6.08, 5.316], [0.772, 3.408, 9.906], [3.371, 5.82, 8.472], [4.822, 3.277, 6.76], [7.117, 3.914, 8.87], [10.171, 9.952, 10.258], [1.555, 5.878, 6.206], [6.578, 6.136, 10.917], [3.652, 4.265, 8.889], [3.831, 10.454, 5.329], [1.917, 5.953, 7.787], [3.85, 1.557, 8.539], [6.113, 4.17, 6.288], [2.056, 1.889, 12.146], [6.471, 7.32, 9.802], [9.023, 3.361, 13.078], [3.93, 8.908, 15.111], [1.891, 1.73, 6.182], [5.171, 9.845, 7.468], [2.019, 2.738, 10.756], [8.015, 0.734, 6.998], [0.844, 2.901, 6.686], [8.865, 7.357, 12.683], [9.223, 9.119, 5.832], [2.683, 10.059, 7.614], [0.941, 3.118, 8.3], [10.448, 8.545, 9.474], [7.602, 8.347, 9.295], [2.395, 0.167, 6.127], [2.33, 6.008, 11.916], [8.909, 8.904, 12.281], [8.362, 2.306, 6.819], [1.0, 7.626, 10.276], [4.749, 7.971, 5.41], [0.517, 7.113, 5.948], [4.431, 6.442, 5.795], [9.066, 7.669, 9.567], [0.293, 8.938, 7.947], [9.933, 2.786, 10.565], [5.069, 9.499, 5.868], [3.206, 5.332, 17.65], [2.967, 8.88, 17.05], [0.952, 1.741, 17.182], [3.765, 9.033, 22.891], [4.882, 7.285, 23.18], [6.247, 0.282, 24.652], [2.972, 6.356, 19.902], [3.763, 5.538, 22.892], [4.88, 0.284, 23.177], [10.025, 1.87, 18.936], [7.327, 2.15, 15.499], [7.546, 9.027, 24.281], [3.765, 2.036, 22.89], [10.088, 9.249, 19.119], [9.015, 5.531, 22.892], [6.291, 2.028, 22.694], [8.69, 0.278, 24.703], [4.898, 10.307, 20.753], [9.131, 7.388, 19.508], [2.297, 9.032, 24.285], [1.323, 5.452, 20.615], [3.441, 3.786, 24.704], [1.987, 0.062, 16.869], [0.694, 3.809, 17.64], [8.69, 3.776, 24.702], [4.879, 3.786, 23.178], [8.694, 7.28, 24.709], [7.542, 2.027, 24.278], [3.584, 0.592, 19.446], [5.231, 5.403, 19.065], [0.546, 1.656, 12.643], [2.294, 2.034, 24.28], [1.366, 5.455, 16.52], [0.998, 3.784, 24.654], [9.016, 9.027, 22.891], [1.062, 9.31, 20.552], [7.209, 1.393, 20.413], [10.134, 7.279, 23.183], [10.13, 3.779, 23.178], [1.045, 9.023, 22.701], [7.545, 5.528, 24.281], [10.129, 0.35, 21.046], [5.58, 8.8, 19.665], [3.446, 7.286, 24.711], [1.055, 2.198, 20.543], [2.201, 0.509, 20.957], [4.692, 10.134, 17.976], [7.53, 9.082, 19.395], [6.293, 9.026, 22.697], [6.253, 7.28, 24.654], [8.702, 0.316, 19.508], [5.274, 2.131, 19.009], [6.248, 3.782, 24.652], [2.294, 5.534, 24.284], [5.621, 3.6, 21.011], [1.041, 2.028, 22.696], [8.61, 3.392, 17.032], [9.436, 4.19, 18.767], [6.292, 5.529, 22.696], [8.069, 6.936, 21.032], [1.042, 5.528, 22.698], [10.183, 3.914, 20.764], [2.55, 9.259, 19.184], [3.44, 0.285, 24.702], [9.014, 2.027, 22.888], [8.576, 7.381, 14.294], [1.003, 7.279, 24.659], [0.999, 0.284, 24.653], [0.239, 7.403, 20.976], [6.648, 5.603, 20.521], [5.395, 7.256, 20.883], [10.13, 0.278, 23.179], [7.331, 8.023, 16.437], [2.201, 1.92, 18.817], [3.938, 6.113, 18.701], [8.103, 5.807, 18.791], [6.35, 2.624, 20.028], [0.127, 5.899, 18.957], [1.537, 2.362, 15.363], [2.554, 4.576, 15.054], [6.138, 8.089, 14.152], [4.38, 7.562, 18.231], [8.502, 4.405, 14.862], [2.252, 3.744, 20.785], [1.742, 7.425, 16.718], [2.784, 3.08, 14.839], [7.414, 3.637, 19.519], [8.353, 1.914, 16.602], [6.841, 5.854, 15.102], [7.668, 1.073, 17.713], [5.484, 1.339, 16.647], [5.9, 10.421, 15.107], [9.666, 1.254, 16.225], [7.218, 7.325, 15.149], [10.166, 5.395, 15.616], [4.97, 9.9, 12.885], [4.027, 2.545, 15.545], [5.188, 9.343, 14.354]]}, "structure_after_r2SCAN": {"cell_angstrom": [10.5, 10.5, 30.0], "elements": "Si O O Si O O Si O O O O O O O O O O O Si Si O Si O O O O Si Si O O Si O O Si Si O Si O Si Si O O O O Si Si O O O O O O O Si Si O O O Si Si Si O O Si O O O Si O O O Si O Hf Hf O Hf O O O Hf O O Hf O O O O O O Hf Hf Hf O O O O Hf O Hf Hf O O Hf Hf O O Hf O Hf Hf O Hf O Hf O Hf O O O O O Hf O O Hf O O O Hf O O O O O O O O O O O Hf O Hf O O P O P O O O O O Y O O P O P O O Y O O P O O O P", "tags": "11011001011100100110111101100100010001010000011110010010001101101000101011122212211221222112121122221112122112222112111122112212112121122122111211111111111111111111111111", "positions_angstrom": [[3.989, 9.721, 11.521], [3.572, 6.761, 9.726], [6.627, 9.704, 5.433], [9.819, 2.218, 12.093], [7.745, 6.44, 12.07], [6.718, 4.893, 7.627], [4.509, 2.993, 8.34], [5.899, 2.891, 9.156], [7.6, 8.615, 7.724], [3.308, 2.768, 12.932], [5.172, 6.017, 11.615], [7.695, 9.735, 10.192], [5.556, 5.339, 5.289], [1.045, 4.351, 5.95], [4.297, 9.871, 9.935], [8.348, 3.036, 8.29], [1.243, 9.675, 5.564], [7.249, 4.815, 10.196], [0.976, 6.201, 11.186], [0.204, 8.68, 6.34], [3.516, 8.223, 11.828], [8.942, 10.017, 11.221], [2.954, 0.379, 11.914], [10.345, 6.503, 12.315], [4.457, 6.346, 7.409], [8.844, 0.912, 11.983], [3.722, 6.705, 11.325], [7.862, 9.688, 6.509], [9.864, 2.401, 6.253], [0.729, 4.908, 10.259], [4.021, 10.445, 8.449], [7.293, 3.114, 5.842], [2.915, 6.08, 5.316], [0.85, 3.328, 9.895], [3.371, 5.82, 8.472], [4.822, 3.277, 6.76], [7.117, 3.914, 8.87], [10.311, 9.85, 10.334], [1.555, 5.878, 6.206], [6.654, 6.134, 10.931], [3.652, 4.265, 8.889], [3.831, 10.454, 5.329], [1.917, 5.953, 7.787], [3.85, 1.557, 8.539], [6.113, 4.17, 6.288], [2.278, 1.852, 12.028], [6.545, 7.356, 9.861], [9.25, 3.394, 12.977], [4.213, 8.878, 14.7], [1.891, 1.73, 6.182], [5.171, 9.845, 7.468], [2.146, 2.623, 10.607], [8.015, 0.734, 6.998], [0.844, 2.901, 6.686], [8.976, 7.276, 12.685], [9.223, 9.119, 5.832], [2.683, 10.059, 7.614], [0.941, 3.118, 8.3], [10.517, 8.48, 9.472], [7.671, 8.364, 9.303], [2.395, 0.167, 6.127], [2.416, 5.948, 11.91], [8.956, 8.827, 12.324], [8.362, 2.306, 6.819], [1.067, 7.516, 10.215], [4.749, 7.971, 5.41], [0.517, 7.113, 5.948], [4.431, 6.442, 5.795], [9.116, 7.641, 9.547], [0.293, 8.938, 7.947], [10.043, 2.638, 10.526], [5.069, 9.499, 5.868], [3.626, 5.064, 17.283], [3.357, 8.699, 16.63], [1.404, 1.482, 16.716], [4.381, 8.826, 22.37], [5.499, 7.077, 22.659], [6.864, 0.074, 24.131], [3.58, 6.17, 19.488], [4.38, 5.331, 22.37], [5.496, 0.076, 22.656], [10.545, 1.63, 18.448], [7.742, 2.011, 15.07], [8.162, 8.82, 23.76], [4.381, 1.828, 22.368], [10.671, 9.046, 18.617], [9.632, 5.323, 22.371], [6.908, 1.82, 22.173], [9.306, 0.07, 24.182], [5.553, 9.993, 20.157], [9.709, 7.191, 19.004], [2.914, 8.824, 23.764], [1.92, 5.232, 20.102], [4.057, 3.578, 24.183], [2.204, -0.274, 16.399], [1.179, 3.537, 17.211], [9.306, 3.569, 24.18], [5.496, 3.579, 22.656], [9.311, 7.072, 24.188], [8.159, 1.819, 23.757], [4.18, 0.39, 19.027], [5.778, 5.187, 18.52], [0.795, 1.718, 12.634], [2.911, 1.826, 23.759], [1.744, 5.305, 16.238], [1.615, 3.577, 24.132], [9.633, 8.82, 22.37], [1.633, 9.099, 20.056], [7.778, 1.19, 19.9], [10.75, 7.072, 22.662], [10.746, 3.571, 22.657], [1.662, 8.815, 22.179], [8.161, 5.321, 23.76], [10.717, 0.143, 20.532], [6.173, 8.561, 18.936], [4.063, 7.079, 24.19], [1.629, 1.978, 20.016], [2.791, 0.303, 20.491], [5.129, 9.996, 17.427], [8.14, 8.845, 18.887], [6.91, 8.818, 22.175], [6.869, 7.072, 24.133], [9.263, 0.085, 19.017], [5.848, 1.946, 18.541], [6.865, 3.575, 24.131], [2.911, 5.327, 23.762], [6.162, 3.402, 20.513], [1.658, 1.82, 22.175], [9.039, 3.17, 16.632], [9.983, 3.985, 18.283], [6.909, 5.322, 22.174], [8.679, 6.699, 20.527], [1.659, 5.32, 22.177], [10.78, 3.708, 20.246], [3.118, 9.068, 18.721], [4.057, 0.078, 24.181], [9.631, 1.819, 22.367], [8.722, 7.176, 14.31], [1.62, 7.071, 24.138], [1.615, 0.076, 24.132], [0.824, 7.181, 20.454], [7.217, 5.426, 19.997], [6.041, 7.095, 20.258], [10.747, 0.071, 22.657], [7.315, 7.996, 16.308], [2.747, 1.629, 18.283], [4.461, 5.886, 18.224], [8.665, 5.633, 18.252], [6.928, 2.434, 19.563], [0.741, 5.687, 18.406], [2.3, 2.131, 15.067], [2.914, 4.51, 14.697], [6.393, 7.97, 13.911], [4.838, 7.313, 17.669], [8.712, 4.454, 14.721], [2.837, 3.514, 20.226], [2.167, 7.234, 16.34], [3.35, 3.069, 14.478], [7.992, 3.454, 19.081], [8.819, 1.718, 16.107], [6.895, 5.76, 15.071], [8.198, 0.813, 17.203], [5.938, 1.317, 16.241], [6.257, 10.35, 14.718], [10.133, 1.139, 15.64], [7.292, 7.214, 15.06], [10.454, 5.273, 15.498], [5.3, 9.772, 12.538], [4.712, 2.701, 15.041], [5.504, 9.276, 14.019]]}, "notes_on_the_results": {"note": "This is one small cell. Its step scatters from cell to cell by 0.6 to 1.2 V, depending on the layer, so only the mean of many is a prediction. A state's shares are as the DFT code divides it among the atoms, and another division would give other shares. In 26 of the 114 cells in the mean, cutting 3 bonds or fewer would part the two films. The other 88 have a mean shift of −0.44 ± 0.13 V."}, "run_times": ["melt and quench of 2 cells with the learned potential PET-MAD, 64 runs (170 atoms): 2,610 to 5,539 s each on 4 vCPUs (AMD EPYC, Intel Xeon).", "r²SCAN relaxation, 128 runs (170 atoms): 126 to 662 s each on 16 vCPUs (AMD EPYC, Intel Xeon).", "HSE06 single point, 3 runs (170 atoms): 481 to 887 s each on 16 vCPUs (AMD EPYC, Intel Xeon)."]}